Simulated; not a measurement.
{"material": "amorphous SiO₂/largely crystalline HfO₂ with an oxide layer of Eu, at 3.6×10¹⁴ cations/cm²", "family": "thinner and thicker dipole layers between amorphous silica and largely crystalline hafnia", "design": {"dopant": "Eu", "codopant": null, "share": 50, "cations": 4}, "added_cations_1e14_per_cm2": {"Eu": 3.63}, "method": "Learned potentials made this structure. NEP89 quenched the two films, and PET-MAD relaxed them, and then, with every mass set to 25 u, melted the middle of the stack at 5000 K, held it at 3200 K for 4.5 ps, cooled it to 1400 K in 9 ps and then to 100 K, and relaxed it. r²SCAN in VASP at 420 eV (PAW, Γ point, dipole correction) then relaxed it for up to 12 steps, towards 0.12 eV/Å. Atoms tagged 0 stayed where the potentials put them, and those tagged 2 moved as one body. A threshold shift is the vacuum step of a blank, which is the same stack with a layer of HfO₂, less this stack's. The learned potential is poor for open 4f shells, so it melted Y in place of Eu, and only the DFT relaxation tells the two apart. There Eu is trivalent, with its 4f electrons held in the core, so their levels are left out of the gap. Our DFT code has no PAW file of Eu, Gd or Yb with 4f in the core, so VASP calculated these cells. The undoped ones are our DFT code's. The blank's layer has as many cations as this one. What HSE06 adds to the blank is taken from a blank with eight. No cell was tested for whether bonds still join the silica to the hafnia.", "check_against_measurements": "At this dose the method failed its check. With La, Al and Y, mean shifts from the blank were 0.165 V off, where predicting no shift gives 0.166, though the three came out in the measured order. From the stack with no layer, which wasn't the check's zero, they were 0.05 V off. The measured values were interpolated or scaled from other doses, and the other elements and quantities are unchecked at this one. No measured shift was compared for Eu.", "limits": "There is no silicon channel, gate metal or fixed charge, and the layer was put at the interface by hand. The potentials have no explicit long-range electrostatics. PET-MAD's energies favour large dipoles more than r²SCAN's do, so it probably exaggerates differences between layers. The slab's free faces can set its gap. The melt's height is fixed by an assumed volume for each oxide, which the added thickness mostly repeats.", "note": "This is one small glass. Its step scatters from glass to glass by 0.6 to 1.2 V, depending on the layer, so only the mean of many is a prediction. A state's shares are of its weight inside VASP's PAW spheres, and another division would give other shares.", "zero_of_the_shifts": "The blank only adds HfO₂ to HfO₂, which should shift nothing, yet its vacuum step lies 0.21 ± 0.05 V from that of the stack with no layer, for an unknown cause. So the zero of these shifts is unsure by about that much, and those from the blank were mostly more negative than the measured ones.", "threshold_shift_of_all_cells_V": {"mean": -0.26, "standard_error": 0.078, "cells": 127, "mean_from_the_stack_with_no_layer": -0.049}, "r2SCAN": {"vacuum_step_hafnia_less_silica_eV": -0.96, "slab_gap_eV": 4.547, "highest_filled_state_shares": {"O": 0.97, "Si": 0.01, "Hf": 0.01, "Eu": 0.02}, "lowest_empty_state_shares": {"O": 0.14, "Si": 0.0, "Hf": 0.85, "Eu": 0.0}, "threshold_shift_V": -0.7, "largest_force_left_eV_per_angstrom": 0.112, "dopants": {"Eu": {"effective_coordination_number": 5.18, "oxygen_bond_angstrom": 2.313, "share_of_its_oxygens_on_Si": 0.75, "share_of_its_oxygens_on_Hf": 0.35}}, "Si_O_Si_bridges": 40, "oxygens_on_one_Si": 15, "O_O_bonds": 0}, "structure_from_the_learned_potentials": {"cell_angstrom": [10.5, 10.5, 28.0], "elements": "O Si O O O O Si O O O Si O O O Si O O Si O Si O Si O O O Si O Si Si O Si Si O O O O Si O O O O O Si O O O O O Si Si Si Si O O O O O O O O Si O O Si Si Si O O Si O Si O O Hf O Hf Hf Hf Hf O Hf O Hf Hf O O Hf O Hf O Hf O Hf O O Hf O O O Hf O Hf O O O O O O O O O O Hf O O O O O O O O O O O Hf Hf Hf O Hf O O Hf O O O O Hf O Hf O Hf O O O O Eu O Eu O Eu O Eu O O", "tags": "0101000010011010010001010111010000100011110111101101010110111110100100111122112212211212121122221111122122211221212221111222122111121211122221211111111111", "positions_angstrom": [[2.121, 7.28, 5.281], [6.642, 8.749, 10.005], [10.264, 1.556, 8.016], [6.669, 0.706, 12.664], [2.691, 8.242, 7.771], [8.355, 8.876, 6.836], [4.831, 10.38, 6.165], [0.05, 10.174, 6.056], [4.987, 0.476, 14.769], [6.27, 8.581, 8.404], [0.687, 0.964, 6.793], [2.861, 8.826, 11.505], [1.391, 2.725, 9.982], [10.127, 7.461, 5.653], [5.558, 6.467, 14.233], [0.096, 8.623, 8.068], [5.405, 4.219, 6.431], [7.466, 6.126, 11.733], [1.073, 3.748, 7.621], [0.381, 2.865, 8.776], [3.674, 9.359, 5.587], [8.037, 3.318, 9.996], [3.021, 3.514, 5.758], [7.248, 7.382, 10.674], [0.8, 4.905, 5.298], [9.534, 2.084, 15.248], [9.743, 3.351, 14.315], [5.25, 1.097, 13.339], [0.868, 6.426, 5.865], [7.177, 4.728, 10.695], [1.425, 3.586, 6.046], [3.498, 0.993, 8.388], [4.831, 1.484, 5.691], [4.603, 10.494, 7.758], [7.625, 9.999, 10.449], [6.742, 6.724, 6.674], [9.913, 8.779, 6.606], [4.023, 2.496, 7.99], [3.391, 0.587, 9.958], [4.494, 3.734, 10.574], [9.186, 0.094, 12.58], [4.652, 5.107, 14.735], [6.857, 8.356, 6.918], [6.728, 3.182, 9.019], [6.829, 6.628, 15.229], [9.465, 3.626, 9.346], [1.474, 6.906, 12.607], [1.055, 6.288, 7.484], [5.654, 4.272, 9.681], [3.951, 3.66, 14.268], [1.317, 7.613, 8.374], [1.493, 7.924, 11.363], [0.813, 2.128, 5.643], [1.473, 7.199, 9.915], [2.126, 0.716, 7.535], [6.174, 6.182, 12.73], [4.123, 0.508, 12.281], [6.137, 9.443, 5.922], [8.173, 2.064, 11.007], [4.387, 7.573, 14.343], [3.904, 9.947, 11.069], [1.289, 0.954, 12.255], [9.014, 7.799, 16.537], [5.452, 5.758, 7.045], [7.919, 0.58, 11.643], [3.242, 7.932, 6.253], [4.287, 6.706, 6.438], [5.22, 9.162, 10.656], [4.372, 2.923, 6.447], [5.309, 5.519, 8.651], [0.334, 10.221, 12.474], [0.332, 9.058, 11.315], [4.503, 2.216, 18.633], [7.665, 6.218, 17.083], [2.542, 3.468, 20.697], [4.293, 4.882, 21.183], [4.328, 5.564, 17.137], [9.523, 3.556, 18.584], [4.292, 10.13, 21.197], [6.047, 5.994, 20.903], [6.059, 8.763, 18.59], [9.541, 3.465, 20.701], [0.792, 4.88, 21.183], [2.37, 8.602, 18.462], [6.18, 4.743, 17.066], [2.542, 0.742, 20.901], [9.436, 8.578, 18.492], [4.291, 8.756, 22.669], [0.879, 0.656, 17.237], [7.788, 3.507, 22.656], [4.647, 1.231, 16.625], [8.273, 0.981, 15.195], [9.543, 2.214, 22.285], [2.542, 8.716, 20.713], [4.289, 3.51, 22.654], [0.793, 10.128, 21.197], [5.486, 7.166, 17.579], [6.108, 10.183, 17.151], [2.711, 1.372, 17.303], [0.939, 5.832, 17.258], [4.88, 2.704, 13.249], [7.794, 4.88, 21.187], [0.792, 6.314, 22.714], [0.723, 2.175, 18.622], [4.293, 1.071, 22.714], [6.039, 3.47, 20.699], [6.04, 8.718, 20.714], [0.784, 4.656, 19.047], [7.817, 4.731, 19.059], [0.793, 1.07, 22.715], [0.795, 3.509, 22.654], [7.875, 2.187, 18.936], [2.543, 7.461, 22.292], [4.306, 4.744, 18.979], [7.798, 6.314, 22.717], [9.542, 0.737, 20.906], [6.044, 0.743, 20.903], [0.619, 7.381, 18.528], [9.492, 5.131, 17.139], [9.325, 2.431, 16.863], [0.823, 9.901, 19.016], [9.544, 5.992, 20.899], [9.54, 8.714, 20.712], [4.292, 6.315, 22.713], [6.19, 3.383, 18.587], [7.791, 10.128, 21.199], [6.043, 2.218, 22.284], [6.37, 2.223, 16.865], [2.599, 3.064, 18.591], [0.319, 1.062, 15.322], [2.469, 4.453, 17.107], [2.543, 2.219, 22.283], [4.172, 9.475, 18.979], [2.541, 5.994, 20.898], [2.816, 7.008, 17.213], [1.902, 9.402, 16.651], [7.788, 0.895, 17.416], [7.793, 1.069, 22.719], [9.544, 7.46, 22.292], [0.793, 8.756, 22.669], [6.044, 7.463, 22.294], [9.496, 10.169, 17.17], [7.788, 8.754, 22.67], [0.952, 6.278, 15.257], [3.975, 2.87, 15.652], [9.264, 9.497, 15.056], [0.583, 9.315, 13.858], [0.246, 5.157, 13.518], [8.894, 5.914, 12.402], [2.766, 2.485, 11.573], [7.813, 9.956, 19.06], [2.281, 7.972, 14.711], [7.767, 7.44, 18.716], [2.561, 3.873, 13.426]]}, "structure_after_r2SCAN": {"cell_angstrom": [10.5, 10.5, 28.0], "elements": "O Si O O O O Si O O O Si O O O Si O O Si O Si O Si O O O Si O Si Si O Si Si O O O O Si O O O O O Si O O O O O Si Si Si Si O O O O O O O O Si O O Si Si Si O O Si O Si O O Hf O Hf Hf Hf Hf O Hf O Hf Hf O O Hf O Hf O Hf O Hf O O Hf O O O Hf O Hf O O O O O O O O O O Hf O O O O O O O O O O O Hf Hf Hf O Hf O O Hf O O O O Hf O Hf O Hf O O O O Eu O Eu O Eu O Eu O O", "tags": "0101000010011010010001010111010000100011110111101101010110111110100100111122112212211212121122221111122122211221212221111222122111121211122221211111111111", "positions_angstrom": [[2.121, 7.28, 5.281], [6.607, 8.814, 9.987], [10.264, 1.556, 8.016], [6.62, 0.813, 12.652], [2.691, 8.242, 7.771], [8.355, 8.876, 6.836], [4.831, 10.38, 6.165], [0.05, 10.174, 6.056], [4.805, 0.635, 14.737], [6.27, 8.581, 8.404], [0.687, 0.964, 6.793], [2.813, 8.932, 11.519], [1.372, 2.756, 9.98], [10.127, 7.461, 5.653], [5.54, 6.635, 14.102], [0.096, 8.623, 8.068], [5.405, 4.219, 6.431], [7.452, 6.193, 11.64], [1.073, 3.748, 7.621], [0.381, 2.865, 8.776], [3.674, 9.359, 5.587], [8.032, 3.371, 9.943], [3.021, 3.514, 5.758], [7.253, 7.46, 10.612], [0.8, 4.905, 5.298], [9.36, 2.237, 15.06], [9.549, 3.477, 14.099], [5.201, 1.222, 13.324], [0.868, 6.426, 5.865], [7.173, 4.782, 10.621], [1.425, 3.586, 6.046], [3.498, 0.993, 8.388], [4.831, 1.484, 5.691], [4.603, 10.494, 7.758], [7.535, 10.107, 10.406], [6.742, 6.724, 6.674], [9.913, 8.779, 6.606], [4.023, 2.496, 7.99], [3.372, 0.606, 9.942], [4.508, 3.747, 10.563], [9.121, 0.158, 12.49], [4.598, 5.303, 14.602], [6.857, 8.356, 6.918], [6.72, 3.195, 8.981], [6.806, 6.832, 15.099], [9.462, 3.656, 9.297], [1.47, 7.016, 12.57], [1.055, 6.288, 7.484], [5.66, 4.282, 9.667], [3.918, 3.838, 14.203], [1.317, 7.613, 8.374], [1.472, 8.01, 11.324], [0.813, 2.128, 5.643], [1.492, 7.224, 9.911], [2.126, 0.716, 7.535], [6.158, 6.25, 12.624], [4.12, 0.598, 12.242], [6.137, 9.443, 5.922], [8.144, 2.152, 10.989], [4.406, 7.77, 14.179], [3.891, 10.003, 11.067], [1.237, 1.008, 12.19], [8.961, 7.966, 16.46], [5.452, 5.758, 7.045], [7.846, 0.678, 11.602], [3.242, 7.932, 6.253], [4.287, 6.706, 6.438], [5.179, 9.177, 10.647], [4.372, 2.923, 6.447], [5.309, 5.519, 8.651], [0.266, 10.29, 12.382], [0.293, 9.126, 11.22], [4.341, 2.514, 18.491], [7.558, 6.439, 16.996], [2.392, 3.799, 20.487], [4.143, 5.214, 20.973], [4.194, 5.849, 16.97], [9.394, 3.806, 18.39], [4.142, 10.461, 20.986], [5.897, 6.326, 20.692], [5.919, 9.03, 18.409], [9.391, 3.796, 20.491], [0.642, 5.211, 20.973], [2.224, 8.921, 18.278], [6.027, 5.004, 16.902], [2.392, 1.074, 20.69], [9.302, 8.856, 18.351], [4.141, 9.087, 22.458], [0.7, 0.96, 17.07], [7.638, 3.838, 22.445], [4.48, 1.441, 16.579], [8.082, 1.169, 15.07], [9.393, 2.545, 22.074], [2.392, 9.047, 20.503], [4.139, 3.842, 22.443], [0.643, 10.459, 20.986], [5.347, 7.431, 17.415], [6.0, 10.424, 16.987], [2.525, 1.68, 17.166], [0.793, 6.135, 17.13], [4.845, 2.833, 13.222], [7.644, 5.211, 20.976], [0.642, 6.645, 22.503], [0.567, 2.489, 18.455], [4.143, 1.402, 22.503], [5.89, 3.801, 20.489], [5.89, 9.049, 20.503], [0.645, 4.955, 18.867], [7.666, 5.041, 18.849], [0.643, 1.401, 22.504], [0.645, 3.84, 22.443], [7.755, 2.496, 18.742], [2.393, 7.792, 22.082], [4.154, 5.044, 18.797], [7.648, 6.645, 22.506], [9.392, 1.068, 20.695], [5.894, 1.074, 20.692], [0.505, 7.695, 18.381], [9.372, 5.343, 16.976], [9.24, 2.615, 16.685], [0.683, 10.22, 18.832], [9.394, 6.324, 20.688], [9.391, 9.045, 20.501], [4.142, 6.646, 22.502], [6.045, 3.657, 18.406], [7.641, 10.459, 20.988], [5.893, 2.549, 22.073], [6.204, 2.445, 16.751], [2.443, 3.374, 18.409], [0.143, 1.213, 15.119], [2.327, 4.763, 16.93], [2.393, 2.55, 22.072], [4.033, 9.808, 18.749], [2.391, 6.326, 20.687], [2.684, 7.317, 17.028], [1.774, 9.731, 16.5], [7.65, 1.151, 17.25], [7.643, 1.4, 22.508], [9.394, 7.792, 22.082], [0.643, 9.087, 22.458], [5.894, 7.794, 22.084], [9.354, 10.402, 17.024], [7.638, 9.086, 22.459], [0.826, 6.494, 15.148], [3.904, 3.099, 15.608], [9.107, 9.617, 14.912], [0.48, 9.404, 13.761], [0.223, 5.261, 13.423], [8.89, 6.009, 12.272], [2.764, 2.553, 11.585], [7.664, 10.25, 18.882], [2.254, 8.18, 14.632], [7.618, 7.739, 18.56], [2.52, 4.022, 13.375]]}, "run_times": ["melt and quench of 2 cells with the learned potential PET-MAD, 64 runs (154 atoms): 1,886 to 5,614 s each on 4 vCPUs (AMD EPYC, Intel Xeon).", "r²SCAN relaxation in VASP, 127 runs (154 atoms): 874 to 3,984 s each on 16 vCPUs (AMD EPYC, Intel Xeon).", "HSE06 single point in VASP, 4 runs (154 atoms): 1,485 to 1,872 s each on 16 vCPUs (AMD EPYC, Intel Xeon)."]}